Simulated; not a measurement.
{"formula": "FrPuSbO6", "space_group": "C2/m", "property": "band gap", "method": {"name": "HSE06, without phonons or spin–orbit coupling", "program": "dft", "known_error": "We have no test on such magnets, and in our tests on four magnetic dioxides of actinides HSE06 missed the measured gap by 0.3 eV on average."}, "notes": ["The least direct gap is taken within one spin.", "Spin–orbit coupling, which is left out, splits a partly filled f shell, and may change this gap markedly.", "Coordinates of k are in the reciprocal axes of the conventional cell.", "The remaining notes are on the crystal's structure and ground state.", "Nearly all the compounds of Fr from which the hull is built are copies of like elements' compounds, so a missing competing phase is likelier than usual.", "A partly filled 5f shell has several states in r²SCAN, and a calculation can end in one that is up to 0.1 eV per atom above the lowest, with another gap and another ranking of the magnetic orders. An order of the 5f electrons can distort a crystal far more here than it really does: in our tests it strained a cubic one by 3.5%.", "r²SCAN puts the filled 5f levels of plutonium too high and the empty ones too low, so the real gap may be much wider than r²SCAN's, as it was by 1.5 to 2 eV in our tests of three dioxides.", "r²SCAN can choose the wrong magnetic order, or give one to a crystal that really has none."], "caution": "The crystal's structure or ground state is in some doubt; see the notes after the results.", "values": {"band_gap_eV": 1.88, "gap_type": "indirect", "valence_top_at": "zone-boundary point k = (0, 0, 0.5)", "conduction_bottom_at": "zone-boundary point k = (1, 0, 0)", "least_direct_gap_eV": 1.98, "least_direct_gap_at": "zone-boundary point k = (1, 0, 0)", "band_gap_with_spin_orbit_eV": null}, "structure": {"cell": {"a": 13.303, "b": 7.317, "c": 7.824, "beta": 125.83}, "sites": [["Fr", "4i", 0.3819, 0, 0.6265], ["Pu", "2a", 0, 0, 0], ["Pu", "2c", 0, 0, 0.5], ["Sb", "4e", 0.25, 0.25, 0], ["O", "4i", 0.0685, 0, 0.3357], ["O", "4i", 0.3162, 0, 0.0638], ["O", "8j", 0.121, 0.1907, 0.0528], ["O", "8j", 0.1318, 0.1996, 0.6983]], "relaxed_in": "r²SCAN", "starting_structure": "a guess, made by putting other elements into another crystal's structure, with its cell estimated from like compounds, by learned potentials and a fit to DFT's volumes"}, "ground_state": {"method": "r²SCAN", "program": "dft", "energy_above_hull_meV_per_atom": 20, "band_gap_eV": 0.35, "band_gap_with_spin_orbit_eV": 0.34, "magnetic_order": "ferromagnetic", "kind_of_order_is_decided_in_this_method": false}, "notes_on_the_results": {"notes": ["Both edges belong to the majority spin.", "HSE06 with spin–orbit coupling isn't set up here for magnets. The change that the coupling makes in r²SCAN would leave a gap of 1.87 eV, but what it does to this partly filled shell there needn't hold in HSE06.", "The remaining notes are on the crystal's structure and ground state.", "The crystal's relaxation began in space group Imma with 18 atoms in the primitive cell, and didn't keep that symmetry.", "The ground state's moments on plutonium are the spins alone, without the orbital moments that spin–orbit coupling brings. The real moments on plutonium, and their order, may be quite different, or they may vanish.", "The magnetic order is undecided, since an order that lay near or below parallel spins in rougher runs has no final run on this structure."]}, "run_times": {"this_property": ["HSE06 single point with band energies, 2 runs (18 atoms, 3×3×3 k-mesh, bands at 5 k-points, spin-polarised): 5.8 to 6.9 min each on 32 vCPUs (Intel Xeon).", "PBEsol+U single point, 2 runs (18 atoms, 2×2×2 k-mesh, spin-polarised): 26 to 29 s each on 4 vCPUs (Intel Xeon).", "PBEsol+U search for the lowest filling of the orbitals (18 atoms, 2×2×2 k-mesh, spin-polarised, light settings): 2.1 min on 4 vCPUs (Intel Xeon).", "Together these used 7.0 vCPU-hours."]}}